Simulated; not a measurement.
{"formula": "Rb3PtH5", "space_group": "P4/mbm", "property": "Seebeck coefficient against doping and temperature", "of": {"carriers": "electrons"}, "method": {"name": "Boltzmann equation at a constant relaxation time, on r²SCAN's bands with spin–orbit coupling", "program": "The DFT code and BoltzTraP2 26.3.1", "known_error": "In our only tests with gaps over 1 eV in r²SCAN, on three oxides and TiCoSb, whose gaps reach 2.2 eV, it fell short of all 14 measured coefficients, typically by a third."}, "notes": ["BoltzTraP2 interpolated the bands from 107 k-points that symmetry leaves distinct, and misses further points near the edges by about 2 meV.", "Each mass is that of one parabolic band with as many electrons and the same conductivity or Seebeck coefficient.", "The values without an axis are for grains of all orientations side by side.", "While one sign of carrier conducts, the coefficient depends on how the relaxation time changes with energy, and not on its length. The second set of values has scattering in proportion to the density of states, which in doped crystals missed measurements by more, nearly always falling short, and sometimes had the wrong sign.", "The highest power factor is sought among the dopings of 10¹⁷ to 10²¹ per cm³ that give the coefficient the carriers' own sign, and leave the Fermi level within 0.5 eV of the gap.", "Doping only moves the Fermi level in the static crystal's bands, which is crude at 10²¹ per cm³. Phonon drag and polarons are left out, and whether the crystal can be so doped or so heated isn't calculated.", "The remaining notes are on the crystal's structure and ground state.", "The gap in r²SCAN is typically 20 to 30% too narrow, by our tests."], "values": {"net_doping_per_cm3": [1e+18, 1e+19, 1e+20, 1e+21], "seebeck_coefficient_microvolt_per_K": {"300 K": [-628, -430, -237, -72], "600 K": [-703, -504, -307, -117], "900 K": [-737, -538, -340, -143]}, "seebeck_coefficient_with_scattering_by_density_of_states_microvolt_per_K": {"300 K": [-583, -386, -197, -60], "600 K": [-673, -475, -279, -104], "900 K": [-715, -517, -320, -129]}, "seebeck_coefficient_by_axis_microvolt_per_K": {"a": {"300 K": [-623, -425, -231, -68], "600 K": [-696, -498, -301, -112], "900 K": [-730, -532, -334, -137]}, "c": {"300 K": [-635, -437, -244, -77], "600 K": [-710, -512, -314, -123], "900 K": [-744, -545, -347, -149]}}, "conductivity_over_relaxation_time_1e18_per_ohm_m_s": {"300 K": [0.024, 0.24, 2.3, 21], "600 K": [0.021, 0.21, 2.1, 19], "900 K": [0.019, 0.19, 1.9, 17]}, "conductivity_over_relaxation_time_by_axis_1e18_per_ohm_m_s": {"a": {"300 K": [0.02, 0.2, 1.9, 16], "600 K": [0.017, 0.17, 1.7, 15], "900 K": [0.015, 0.15, 1.5, 13]}, "c": {"300 K": [0.031, 0.31, 3.1, 30], "600 K": [0.03, 0.3, 3.0, 28], "900 K": [0.028, 0.28, 2.8, 26]}}, "fermi_level_above_the_conduction_band_bottom_eV": {"300 K": [-0.13, -0.07, 0.0, 0.11], "600 K": [-0.31, -0.19, -0.06, 0.1], "900 K": [-0.5, -0.33, -0.14, 0.08]}, "conductivity_mass_in_electron_masses": {"300 K": [1.2, 1.2, 1.2, 1.4], "600 K": [1.3, 1.3, 1.3, 1.5], "900 K": [1.5, 1.5, 1.5, 1.6]}, "seebeck_mass_in_electron_masses": {"300 K": [2.8, 2.8, 2.8, 2.5], "600 K": [2.5, 2.5, 2.5, 2.2], "900 K": [2.2, 2.2, 2.2, 1.9]}, "highest_power_factor_over_relaxation_time_1e10_W_per_m_K2_s": {"300 K": 16, "600 K": 30, "900 K": 38}, "doping_at_that_power_factor_per_cm3": {"300 K": 3e+20, "600 K": 5e+20, "900 K": 6e+20}, "seebeck_coefficient_at_that_power_factor_microvolt_per_K": {"300 K": -154, "600 K": -173, "900 K": -182}, "gap_of_these_bands_eV": 3.01}, "structure": {"cell": {"a": 7.733, "c": 5.961}, "sites": [["Rb", "2a", 0, 0, 0], ["Rb", "4h", 0.184, 0.684, 0.5], ["Pt", "2d", 0, 0.5, 0], ["H", "2b", 0, 0, 0.5], ["H", "8k", 0.3921, 0.8921, 0.1928]], "relaxed_in": "r²SCAN", "starting_structure": "a calculated one from the Materials Project"}, "ground_state": {"method": "r²SCAN", "program": "dft", "energy_above_hull_meV_per_atom": 4, "magnetic_order": "none"}, "notes_on_the_results": {"notes": ["The bands have a gap of 3.01 eV, against a gap of 3.03 eV without spin–orbit coupling.", "Within 0.3 eV of their bottom, the conduction bands have minima at a point near k = (0.35, 0.35, 0) (4 valleys) and at M (one valley, 0.03 eV higher). Here k is in the reciprocal axes of the conventional cell. Valleys with a barrier of under 15 meV between them count as one."]}, "run_times": {"this_property": ["r²SCAN+SOC single point with band energies, 3 runs (18 atoms, 36 k-points): from 11 s (bands at 24 k-points) to 25 s (bands at 80 k-points) on 16 vCPUs, summing to 60 s.", "BoltzTraP2, band interpolation and Boltzmann transport (18 atoms, 10 bands, 107 irreducible k-points): 4 s on 4 vCPUs (AMD EPYC).", "BoltzTraP2, band interpolation and search for valleys (18 atoms, 10 bands, 107 irreducible k-points): 2 s on 4 vCPUs (AMD EPYC).", "Together these used 16 vCPU-minutes."]}}